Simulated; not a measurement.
{"formula": "Ba3AlSb2O9", "space_group": "P-3m1", "property": "plasma frequency and Fermi velocity", "method": {"name": "r²SCAN", "program": "The DFT code and BoltzTraP2 26.3.1", "known_error": "In our tests on 28 metals, its plasma frequencies missed the measured ones by 13% in the median and were mostly too high, most of all in the magnets Fe and FeSn, at 1.7 and 2.6 times the measured."}, "notes": ["BoltzTraP2 interpolated the bands from 131 irreducible k-points. The sums over the Fermi surface are at 300 K, without spin–orbit coupling. The plasma frequency is Drude's, unscreened. All electrons are taken to have one mean free path λ, which isn't calculated. Correlations that make electrons heavier are left out."], "caution": "The crystal's structure or ground state is in some doubt; see the notes after the results.", "values": {"plasma_frequency_eV": 2.58, "rms_fermi_velocity_1e5_m_per_s": 7.61, "resistivity_times_mean_free_path_1e-16_ohm_m2": 56.3, "lowest_plasma_frequency_eV": 1.19, "highest_plasma_frequency_eV": 3.04, "resistivity_times_mean_free_path_along_best_axis_1e-16_ohm_m2": 40.5, "resistivity_times_mean_free_path_along_worst_axis_1e-16_ohm_m2": 261}, "structure": {"cell": {"a": 5.75, "c": 7.065}, "sites": [["Ba", "1a", 0, 0, 0], ["Ba", "2d", "1/3", "2/3", 0.3349], ["Al", "1b", 0, 0, 0.5], ["Sb", "2d", "1/3", "2/3", 0.8194], ["O", "3e", 0.5, 0, 0], ["O", "6i", 0.1626, 0.8374, 0.6612]], "relaxed_in": "r²SCAN", "starting_structure": "a calculated one from the Alexandria database"}, "ground_state": {"method": "r²SCAN", "program": "dft", "energy_above_hull_meV_per_atom": 55, "magnetic_order": "none"}, "notes_on_the_results": {"notes": ["The plasma frequency is 3.04 eV in the ab plane and 1.19 along c, with a root mean square of 2.58. On their own k-mesh, these sums have 0.059 states per eV and atom at the Fermi level.", "The resistivity times λ is 40.5 × 10⁻¹⁶ Ω m² in the ab plane and 261 along c, with a harmonic mean of 56.3.", "The remaining notes are on the crystal's structure and ground state.", "By the formula's charges, its Sb has a partly filled s shell, so in the real crystal those ions may split into two valences and open a gap. In our tests BaBiO₃, SrBiO₃ and BiO₂ were metals with one Bi site, but had gaps in lower forms with two."]}, "run_times": {"this_property": ["r²SCAN single point with band energies, 3 runs (15 atoms, 288 k-points): from 8 s (bands at 131 k-points) to 26 s (bands at 320 k-points) on 16 vCPUs, summing to 43 s.", "BoltzTraP2, band interpolation and Boltzmann transport, 2 runs (15 atoms, 1 band): 3 s (131 irreducible k-points) and 4 s (55 irreducible k-points) on 4 vCPUs (Intel Xeon).", "Together these used 12 vCPU-minutes."]}}